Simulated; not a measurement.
{"material": "amorphous Sn₆₀Zn₄₀ oxide", "family": "amorphous oxide semiconductors", "design": {"base": "Sn", "second": "Zn", "second_percent": 40, "third": null, "third_percent": 0, "fourth": null, "fourth_percent": 0}, "nominal_atomic_percent": {"O": 61.54, "Sn": 23.08, "Zn": 15.38}, "method": "The learned potential PET-MAD-S 1.6 cooled 6 melts of about 100 atoms (starting temperature 3200 to 3500 K) at 69 to 77 K/ps, with its pressure corrected to DFT's, to 45% of their starting temperature, and then to 300 K in a few ps. r²SCAN+rVV10 then relaxed each glass's atoms and volume at 0 K. Springs kept the hot anions from pairing. So fast a quench leaves more disorder than a real glass has, and the composition may really crystallise or unmix. VASP then calculated the cells in r²SCAN+rVV10 at one k-point, without spin. A cell counts as relaxed if no force is over 0.15 eV/Å. A learned potential proposes how the ions follow a strain or a field, and directions in which it slides are pinned. That can leave one cell's modulus a fifth too high. The moduli are Voigt's averages, an upper bound. Neighbours are counted within 1.32 times the cation's usual distance to its three nearest anions, and their means are over the cations. The mean bond length averages each kind of bond's median. The formation energy is from the elements' crystals and molecules, whose runs had their own cutoff and k-meshes, with no correction. The electrons' responses are plain r²SCAN's. ε∞ is from our DFT code, by perturbation theory on a 3×3×3 mesh, with the cells as VASP had relaxed them. The ions' part of κ is VASP's, with Born charges from a finite field at one k-point. The spectrum is VASP's, of independent electrons on a 3×3×3 mesh, with the empty bands raised by HSE06's shift. Tauc's line is fitted where α is 30,000 to 200,000 per cm, and no gap is given where it ends well below the cells' lowest transitions. The index is at 633 nm, from our DFT code's ε∞, with that spectrum's dispersion.", "check_against_measurements": {"summary": "Against measurements on dense films and bulk glasses of oxides and oxynitrides, this method's mean error, and its root-mean-square error in a change, were: density 1% low and 5% (45 cases); Young's modulus 18% low and 21% (29 cases); index 1% high and 3% (34 cases); dielectric constant κ 3% low and 37% (76 cases); Tauc gap 13% low and 23% (31 cases, and 1 with no value). Over amorphous materials of all sorts, they were 1% high and 2% for 50 bond lengths, and 1% high and 13% for 53 coordination numbers. No formation energy or thermal conductivity was compared. Those cases had ε∞ from VASP's finite field at one k-point, so the index and κ with our DFT code's ε∞ haven't been compared with measurements.", "properties": {"density": {"bar": "met", "least_change_taken_as_resolved": "12%"}, "Young's modulus": {"bar": "missed, with an error in a change of 21% (23% among films), against a bar of 11% and 64% for predicting no change", "least_change_taken_as_resolved": "26%"}, "refractive index": {"bar": "missed, with an error in a change of 4.1% among films, against a bar of 3.5% and 19% for predicting no change", "least_change_taken_as_resolved": "7%"}, "dielectric constant κ": {"bar": "missed, with an error in a change of 37% (45% among films), against a bar of 15% and 90% for predicting no change", "least_change_taken_as_resolved": "57%"}, "mean bond length": {"bar": "missed, with an error in a change of 2.7% among films, against a bar of 2% and 22% for predicting no change", "least_change_taken_as_resolved": "4%"}, "mean coordination number": {"bar": "missed, with an error in a change of 13% (15% among films), against a bar of 10% and 69% for predicting no change", "least_change_taken_as_resolved": "17%"}}}, "density_g_per_cm3": {"mean": 6.378, "standard_error": 0.04, "cells": 6}, "youngs_modulus_gpa": {"mean": 119.402, "standard_error": 5.784, "cells": 6}, "refractive_index": {"mean": 2.139, "standard_error": 0.009, "cells": 4}, "static_dielectric_constant": {"mean": 16.045, "standard_error": 0.946, "cells": 4}, "mean_coordination": {"mean": 5.361, "standard_error": 0.033, "cells": 6}, "mean_bond_length_angstrom": {"mean": 2.05, "standard_error": 0.003, "cells": 6}, "formation_energy_ev_per_atom": {"mean": -1.704, "standard_error": 0.004, "cells": 6}, "reuss_lower_bound_on_youngs_modulus_gpa": 100.811, "neighbours": {"O": {"Sn": {"number": 2.185, "median_distance_angstrom": 2.066}, "Zn": {"number": 1.166, "median_distance_angstrom": 2.02}}, "Sn": {"O": {"number": 5.826, "median_distance_angstrom": 2.066}}, "Zn": {"O": {"number": 4.663, "median_distance_angstrom": 2.02}}}, "notes_on_the_results": {"remarks": ["HSE06's highest filled and lowest empty levels at Γ, which may be a defect's, lie 2.17, 2.54, 1.93, 2.48 eV apart in the cells. It puts the six levels on each side of the gap 1.19 eV further apart, on average, than r²SCAN does.", "No Tauc gap is given, since the fitted line ends below the cells' lowest transitions.", "The cells' own indices are 2.149, 2.114, 2.151, 2.140, and those cells' mean density is 6.372 g/cm³.", "These cells' mean spectrum absorbs at the index's wavelength (α is about 1,000 cm⁻¹), so that figure is the real part."]}, "run_times": ["r²SCAN response to a field in our DFT code, 4 runs (99 to 101 atoms): 25 to 32 s each on one H100."]}